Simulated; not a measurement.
{"formula": "KFeGaF6", "space_group": "C2/c", "property": "relaxed structure and formation energy", "method": {"name": "r²SCAN+U (U = 2.5 eV on Fe)", "program": "dft", "known_error": "On oxides and halides with a U in our tests, it missed measured formation enthalpies by 0.03 eV per atom and volumes by 1% on average. Its competing phases and elements may have used any of our builds. Put on one zero, their energies agreed within 0.13 meV per atom in nine of ten, but about one magnetic run in fifty ended in another state."}, "notes": ["A learned potential took the relaxation's first steps, and DFT finished it. No distortion of lower symmetry was looked for, except any that an order of spins or orbitals brings, so the crystal may be unstable against one.", "The hull is built from a list of measured and predicted phases of these elements, in the same method. Most of those were relaxed by a learned potential and then loosely by DFT, which in a few left the potential's cell as it was.", "The energies of the metals with a U, and of O₂, F₂ and Cl₂, each have a shift that is fitted to measured formation enthalpies.", "In our tests on fluorides of Cr and Co, the method favoured the metal's higher valence by about 0.2 eV per metal atom, which bears on the energy above the hull.", "A label such as F1 counts that element's sites, in the structure's order.", "The crystal's structure is within 0.1 Å of space group P-31c.", "The formation energy is relative to bcc K, Fe's fitted energy, α-Ga and F₂'s fitted energy.", "Our list of phases has no other structure of this formula, so none was compared.", "In our tests on five chlorides and bromides, the gap in r²SCAN with a U was up to 1.5 eV too narrow. We have tested no fluoride, whose gap may be several eV too narrow.", "r²SCAN+U can choose the wrong magnetic order, or give one to a crystal that really has none.", "With a U, an order of the d orbitals can distort a crystal far more than it really does."], "caution": "Some of these results are doubtful; see the notes after them.", "values": {"formation_energy_eV_per_atom": -2.859, "energy_above_hull_meV_per_atom": 14, "band_gap_eV": 3.04, "gap_is_direct": false, "least_direct_gap_eV": 3.23, "density_g_per_cm3": 3.33, "volume_Å3_per_atom": 15.45, "magnetic_order": "ferromagnetic", "kind_of_order_is_decided_in_this_method": false, "net_moment_μB_per_formula_unit": 4.0, "dimensions_of_bonding": 3, "is_polar": false, "nearest_neighbours_Å": {"Ga–F": 1.89, "Fe–F": 2.07, "K–F": 2.66}, "neighbours": {"K": "6 F (4 at 2.66 and 2 at 2.67 Å) [KF₆ octahedron, angles 81 to 99°]", "Fe": "6 F (4 at 2.07 and 2 at 2.11 Å) [FeF₆ octahedron, angles 74 to 97°]", "Ga": "6 F (2 at 1.89 and 4 at 1.90 Å) [GaF₆ octahedron, angles 82 to 95°]", "F1": "1 Ga at 1.90 Å, 1 Fe at 2.07 Å (Ga–F–Fe 102°) and 1 K at 2.67 Å", "F2": "1 Ga at 1.89 Å, 1 Fe at 2.11 Å (Ga–F–Fe 101°) and 1 K at 2.66 Å", "F3": "1 Ga at 1.90 Å, 1 Fe at 2.07 Å (Ga–F–Fe 102°) and 1 K at 2.66 Å"}, "shortest_distances_of_other_pairs_Å": {"Fe–Ga": 3.09}, "lowest_mixture_of_other_formulas": [{"formula": "KGaF4", "space_group": "Pnma", "share_of_atoms": 0.667, "formation_energy_eV_per_atom": -3.041, "structure_is_from": "the Materials Project"}, {"formula": "FeF2", "space_group": "P4_2/mnm", "share_of_atoms": 0.333, "formation_energy_eV_per_atom": -2.537, "structure_is_from": "the Materials Project"}], "energy_above_that_mixture_meV_per_atom": 14}, "structure": {"cell": {"a": 5.339, "b": 9.292, "c": 11.212, "beta": 90.04}, "sites": [["K", "4a", 0, 0, 0], ["Fe", "4e", 0, 0.3336, 0.25], ["Ga", "4e", 0, 0.667, 0.25], ["F", "8f", 0.1225, 0.4882, 0.8445], ["F", "8f", 0.1656, 0.1962, 0.8466], ["F", "8f", 0.2025, 0.1802, 0.343]], "relaxed_in": "r²SCAN+U (U = 2.5 eV on Fe)", "before_relaxation": {"source": "a calculated one from the Alexandria database", "space_group": "P-31c", "cell": {"a": 5.447, "c": 11.255}, "sites": [["K", "2b", 0, 0, 0], ["Fe", "2c", "1/3", "2/3", 0.25], ["Ga", "2d", "2/3", "1/3", 0.25], ["F", "12i", 0.0241, 0.3899, 0.6543]]}}, "notes_on_the_results": {"notes": ["The lowest orders that were compared lie within 1 meV per magnetic atom of each other, so in this method the crystal would order only below about 10 K, if at all, unless other pairs of spins couple more strongly.", "The crystal's relaxation began in space group P-31c with 18 atoms in the primitive cell, and didn't keep that symmetry.", "Through its 6 F, Fe shares edges with 3 Ga. Through its 6 F, Ga shares edges with 3 Fe. That count leaves out K.", "The magnetic order is undecided, since the lowest states are too close to rank with confidence.", "The gap depends on the order: in r²SCAN+U and on the same k-points, another state, with opposed spins and no net moment, has a gap that is 0.07 eV wider.", "Occupations of the d shells' natural orbitals, out of 1 for each spin, with U = 2.5 eV on Fe: Fe, majority 1.00 × 5 and minority 0.99, 0.08, 0.07, 0.03, 0.02.", "The electrons with a U may settle in several states, and this is the lowest that a search found in this cell. The orbitals with a U have less symmetry than the starting structure, and the atoms were free to follow.", "The band gap runs from the top of the valence bands at the zone-boundary point k = (0.5, 0.5, 0) in the minority spin to the bottom of the conduction bands at Γ in the other. The least direct gap within one spin lies at Γ. Here k is in the reciprocal axes of the conventional cell."]}, "run_times": {"relaxation_and_ground_state": ["The learned potential PET-OMat, first guess at the structure, which DFT may not use (18 atoms): 11 s on 4 vCPUs (Intel Xeon).", "r²SCAN+U single point, 14 runs (18 atoms): from 12 s (30 k-points, light settings) to 38 s (48 k-points, spin-polarised) on 4 vCPUs (Intel Xeon), summing to 6.2 min.", "r²SCAN+U single point, 8 runs (36 atoms, spin-polarised, light settings): from 9 s (24 k-points) to 22 s (25 k-points) on 16 vCPUs, summing to 2.1 min.", "r²SCAN+U search for the lowest filling of the orbitals, 3 runs (18 atoms, 12 k-points, spin-polarised, light settings): 21 s to 3.3 min each on 4 vCPUs (Intel Xeon), summing to 6.5 min.", "r²SCAN+U relaxation, 5 runs (18 atoms, spin-polarised): from 17 s (30 k-points, 8 steps) to 47 s (147 k-points, 2 steps) on 16 vCPUs, summing to 2.2 min.", "r²SCAN+U single point with band energies, 2 runs (18 atoms, 147 k-points, spin-polarised): 16 s (bands at 99 k-points) and 18 s (bands at 23 k-points) on 16 vCPUs.", "Together these used 2.2 vCPU-hours."]}}